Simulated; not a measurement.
{"formula": "P4S3I2", "space_group": "P-1", "property": "electric field gradients and quadrupole couplings", "method": {"name": "r²SCAN+rVV10", "program": "dft", "known_error": "In our tests on 74 crystals, 83 quadrupole couplings of various elements lay typically 10% from the measured ones, and within 25% four times in five, though small ones can be far off."}, "notes": ["The gradients are for atoms at rest. Vzz is the tensor's principal value of largest size. A coupling is the size of eQVzz/h, for the isotope's tabulated quadrupole moment Q (Stone, IAEA, INDC(NDS)-0833, 2021). A site's number counts its element's sites in the structure's order.", "Spin–orbit coupling is left out, which can move the gradients at and beside I. In our tests it moved some heavy elements' by next to nothing, and Bi's in Bi₂Se₃ by over half.", "The remaining notes are on the crystal's structure and ground state.", "In a crystal of molecules, the gap in r²SCAN+rVV10 was typically 35 to 45% narrower than by G₀W₀ in our tests."], "caution": "Some of these results are doubtful; see the notes after them.", "structure": {"cell": {"a": 7.287, "b": 7.345, "c": 19.516, "alpha": 94.7, "beta": 90.34, "gamma": 90.75}, "sites": [["P", "2i", 0.0087, 0.3967, 0.3807], ["P", "2i", 0.0601, 0.9401, 0.3995], ["P", "2i", 0.0679, 0.4814, 0.8816], ["P", "2i", 0.1044, 0.2767, 0.9578], ["P", "2i", 0.1894, 0.9933, 0.6589], ["P", "2i", 0.2142, 0.6182, 0.5433], ["P", "2i", 0.4493, 0.2864, 0.8403], ["P", "2i", 0.4662, 0.4494, 0.1048], ["S", "2i", 0.1026, 0.7591, 0.705], ["S", "2i", 0.1701, 0.2027, 0.4298], ["S", "2i", 0.1994, 0.3537, 0.7955], ["S", "2i", 0.2781, 0.6585, 0.9279], ["S", "2i", 0.3256, 0.8839, 0.5683], ["S", "2i", 0.3665, 0.1695, 0.9321], ["I", "2i", 0.1099, 0.9572, 0.0991], ["I", "2i", 0.2551, 0.8441, 0.298], ["I", "2i", 0.3971, 0.2834, 0.2084], ["I", "2i", 0.4327, 0.4185, 0.6]], "relaxed_in": "r²SCAN+rVV10", "starting_structure": "a measured one from the Crystallography Open Database"}, "values": {"sites": {"P1": {"Vzz_1e21_V_per_m2": -11.9, "asymmetry": 0.46}, "P2": {"Vzz_1e21_V_per_m2": -12.4, "asymmetry": 0.31}, "P3": {"Vzz_1e21_V_per_m2": -11.8, "asymmetry": 0.46}, "P4": {"Vzz_1e21_V_per_m2": -12.1, "asymmetry": 0.27}, "P5": {"Vzz_1e21_V_per_m2": -11.9, "asymmetry": 0.42}, "P6": {"Vzz_1e21_V_per_m2": -12.1, "asymmetry": 0.27}, "P7": {"Vzz_1e21_V_per_m2": -11.8, "asymmetry": 0.43}, "P8": {"Vzz_1e21_V_per_m2": -12.4, "asymmetry": 0.31}, "S1": {"Vzz_1e21_V_per_m2": -19.0, "asymmetry": 0.87, "isotope": "33S", "quadrupole_coupling_size_MHz": 31.9, "highest_NQR_line_MHz": 17.8}, "S2": {"Vzz_1e21_V_per_m2": -19.1, "asymmetry": 0.87, "isotope": "33S", "quadrupole_coupling_size_MHz": 32.1, "highest_NQR_line_MHz": 18.0}, "S3": {"Vzz_1e21_V_per_m2": -19.1, "asymmetry": 0.86, "isotope": "33S", "quadrupole_coupling_size_MHz": 32.1, "highest_NQR_line_MHz": 17.9}, "S4": {"Vzz_1e21_V_per_m2": -19.1, "asymmetry": 0.88, "isotope": "33S", "quadrupole_coupling_size_MHz": 32.0, "highest_NQR_line_MHz": 18.0}, "S5": {"Vzz_1e21_V_per_m2": -19.3, "asymmetry": 0.86, "isotope": "33S", "quadrupole_coupling_size_MHz": 32.4, "highest_NQR_line_MHz": 18.1}, "S6": {"Vzz_1e21_V_per_m2": -19.4, "asymmetry": 0.85, "isotope": "33S", "quadrupole_coupling_size_MHz": 32.6, "highest_NQR_line_MHz": 18.2}, "I1": {"Vzz_1e21_V_per_m2": 90.7, "asymmetry": 0.09, "Vzz_axis": "towards a neighbouring P", "isotope": "127I", "quadrupole_coupling_size_MHz": 1508, "highest_NQR_line_MHz": 452}, "I2": {"Vzz_1e21_V_per_m2": 87.1, "asymmetry": 0.06, "Vzz_axis": "towards a neighbouring P", "isotope": "127I", "quadrupole_coupling_size_MHz": 1449, "highest_NQR_line_MHz": 434}, "I3": {"Vzz_1e21_V_per_m2": 89.0, "asymmetry": 0.11, "Vzz_axis": "towards a neighbouring P", "isotope": "127I", "quadrupole_coupling_size_MHz": 1481, "highest_NQR_line_MHz": 443}, "I4": {"Vzz_1e21_V_per_m2": 89.8, "asymmetry": 0.09, "Vzz_axis": "towards a neighbouring P", "isotope": "127I", "quadrupole_coupling_size_MHz": 1493, "highest_NQR_line_MHz": 447}}}, "ground_state": {"method": "r²SCAN+rVV10", "program": "dft", "energy_above_hull_meV_per_atom": 0, "magnetic_order": "none"}, "notes_on_the_results": {"notes": ["By Löwdin's projections, I1's p orbital along the axis of Vzz holds 1.25 electrons, and the two across it 1.92 each on average; I3's p orbital along the axis of Vzz holds 1.26 electrons, and the two across it 1.92 each on average; I4's p orbital along the axis of Vzz holds 1.25 electrons, and the two across it 1.92 each on average. These counts move charge from anions to cations, so they compare only between sites with like neighbours, and to about 0.03 electron. In our tests such counts followed large changes of a gradient, but not always those of about 10%.", "Where the asymmetry is near 1, Vzz's sign and axis say little.", "The remaining notes are on the crystal's structure and ground state.", "An estimate puts this formula's other structure higher. It rests on a stored DFT result in the DFT code's r²SCAN+D4, shifted by a fit to the scale of the DFT code's r²SCAN+rVV10. Only the shift depends on a structure that a learned potential relaxed."]}, "run_times": {"this_property": ["r²SCAN+rVV10 single point with electric field gradients (36 atoms, 40 k-points): 47 s on 16 vCPUs (Intel Xeon).", "r²SCAN+rVV10 single point (36 atoms, 40 k-points): 91 s on 16 vCPUs (Intel Xeon).", "Together these used 37 vCPU-minutes."]}}